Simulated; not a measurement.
{"formula": "Zr6RhSn2", "space_group": "P-62m", "property": "plasma frequency and Fermi velocity", "method": {"name": "r²SCAN", "program": "The DFT code and BoltzTraP2 26.3.1", "known_error": "In our tests on 28 metals, its plasma frequencies missed the measured ones by 13% in the median and were mostly too high, most of all in the magnets Fe and FeSn, at 1.7 and 2.6 times the measured."}, "notes": ["BoltzTraP2 interpolated the bands from 266 irreducible k-points. The sums over the Fermi surface are at 300 K, without spin–orbit coupling. The plasma frequency is Drude's, unscreened. All electrons are taken to have one mean free path λ, which isn't calculated. Correlations that make electrons heavier are left out."], "values": {"plasma_frequency_eV": 3.72, "rms_fermi_velocity_1e5_m_per_s": 3.54, "resistivity_times_mean_free_path_1e-16_ohm_m2": 13.5, "lowest_plasma_frequency_eV": 2.26, "highest_plasma_frequency_eV": 5.6, "resistivity_times_mean_free_path_along_best_axis_1e-16_ohm_m2": 6.41, "resistivity_times_mean_free_path_along_worst_axis_1e-16_ohm_m2": 30.2}, "structure": {"cell": {"a": 8.055, "c": 3.512}, "sites": [["Zr", "3f", 0.4002, 0, 0], ["Zr", "3g", 0.7498, 0, 0.5], ["Rh", "1a", 0, 0, 0], ["Sn", "2d", "1/3", "2/3", 0.5]], "relaxed_in": "r²SCAN", "starting_structure": "a calculated one from the Open Quantum Materials Database"}, "ground_state": {"method": "r²SCAN", "program": "dft", "energy_above_hull_meV_per_atom": 0, "magnetic_order": "none"}, "notes_on_the_results": {"notes": ["The plasma frequency is 2.26 eV in the ab plane and 5.60 along c, with a root mean square of 3.72. On their own k-mesh, these sums have 0.93 states per eV and atom at the Fermi level.", "The resistivity times λ is 30.2 × 10⁻¹⁶ Ω m² in the ab plane and 6.41 along c, with a harmonic mean of 13.5."]}, "run_times": {"this_property": ["r²SCAN single point with band energies, 2 runs (9 atoms, 275 k-points): 33 s (bands at 49 k-points) and 34 s (bands at 100 k-points) on 4 vCPUs (AMD EPYC).", "r²SCAN single point with band energies, 3 runs (9 atoms, 275 k-points): from 22 s (bands at 266 k-points) to 28 s (bands at 320 k-points) on 16 vCPUs (AMD EPYC), summing to 74 s.", "BoltzTraP2, band interpolation and Boltzmann transport, 3 runs (9 atoms, 10 bands): from 4 s (49 irreducible k-points) to 5 s (266 irreducible k-points) on 4 vCPUs (AMD EPYC), summing to 13 s.", "Together these used 25 vCPU-minutes."]}}